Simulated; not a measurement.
{"material": "NbNi₃ on H-terminated diamond(110)", "family": "contacts to diamond", "design": {"semiconductor": "diamond", "face": "(110)", "contact": "NbNi3", "termination": "H"}, "name": "NbNi₃ on H-terminated diamond(110)", "semiconductor": "diamond", "semiconductor_face": "(110)", "contact": "NbNi3", "contact_structure": "relaxed from COD 1522733", "contact_space_group": "Pmmn", "spin": "none, so any magnetic order is left out", "terminating_element": "H", "segregated_element": null, "method": "Periodic cells of alternating semiconductor and contact, each with two interfaces and its own orientation of the contact, which takes the strain. The learned potential PET-MAD chose each cell's endings and arrangement. Our DFT code then relaxed all but the semiconductor's middle in r²SCAN (PAW, 480 eV). A barrier joins r²SCAN's Fermi level to the bulk's HSE06 band edges through the electrostatic potential in that middle, with spin–orbit coupling in the valence edge. It and the interface energy are means of the cell's two interfaces. The interface energy is against the bulk semiconductor and the strained contact, whose strain energy is the learned potential's, at the chemical potentials given, which are in the middle of any range that is left free, and against the pure element for any added atoms. That with no reservoir has each cell at the potentials that favour it least, of those that the two crystals allow. A relaxation has settled once its forces are under 0.12 eV/Å and the next step promises under 0.03 eV, or once they are under 0.35 eV/Å and two steps have gained under 0.03 eV.", "check_against_measurements": {"summary": "This method failed its comparison with measurements on such contacts. Against published hole barriers of 38 contacts on bare or terminated diamond, it was 0.62 eV off (root mean square), and 0.31 eV too high on average. The difference between two contacts or terminations was 0.66 eV off, which ties with the 0.67 eV of predicting none. Compounds and interface energies are unchecked. That comparison came before terminated faces were made to keep their order, and a rerun of most of those cases was no better. The calculated gap is 5.30 eV, against a measured 5.47 (as quoted by Baumann and Nemanich, Journal of Applied Physics 83, 2072, 1998). So these values are this method's, and aren't known to be a real contact's.", "properties": {}}, "notes": ["with one cell, the barrier is that of the arrangement found, and another search could give a different one", "every interface is clean and at 0 K; the search lets the outer 3 to 4 Å of each crystal mix, which for a reactive metal can take up most or all of the contact, as that may be only 11 Å thick", "the search is short and can miss the lowest arrangement, and the barriers have no image lowering or band bending", "the k-mesh is shifted to leave out the zone's centre, so states at a band's very edge aren't sampled; a negative barrier means that the Fermi level lies in the band, and its size is rough", "VASP supplied the band edges' small steps from the k-mesh to the true extrema, and the spin–orbit shift", "each face has one terminating atom for each of its outer atoms, and the search favoured arrangements that keep that layer on it under the contact"], "electron_barrier_eV": 4.36, "hole_barrier_eV": 0.93, "hse06_band_gap_eV": 5.3, "interface_energy_J_per_m2": 1.66, "interface_energy_with_no_reservoir_J_per_m2": 1.83, "values_are": "means over the cells", "cells_without_a_result": 0, "barrier_standard_error_eV": 0.14, "barrier_standard_error_is": "from the 0.14 eV by which such a contact's cells usually scatter", "chemical_potentials_against_the_elements_eV": {"C": 0.0, "Nb": -0.56, "Ni": -0.19}, "cells": [{"contact_face": "(010)", "contact_strains_percent": [-2.5, -3.3], "area_angstrom2": 53.8, "formula": "C168H24Nb21Ni57", "electron_barrier_eV": 4.36, "hole_barrier_eV": 0.93, "interface_energy_J_per_m2": 1.66, "k_mesh": [6, 2, 1], "largest_force_eV_per_angstrom": 0.282, "relaxation_settled": true, "thickest_mixed_layer_angstrom": 0.0, "contact_atoms": 78, "contact_atoms_over_3.6_angstrom_from_the_semiconductors": 68, "structure_from_the_learned_potential": {"lattice_angstrom": [[2.518, 3.561, 0.0], [-10.071, 7.121, 0.0], [2.442, 0.004, 38.697]], "species": ["Ni", "Ni", "Ni", "Nb", "Nb", "Nb", "Ni", "Ni", "Ni", "Ni", "Ni", "Ni", "Nb", "Nb", "Nb", "Ni", "Ni", "Ni", "H", "H", "H", "H", "H", "H", "H", "H", "H", "H", "H", "H", "C", "C", "C", "C", "C", "C", "C", "C", "C", "C", "C", "C", "C", "C", "C", "C", "C", "C", "C", "C", "C", "C", "C", "C", "C", "C", "C", "C", "C", "C", "C", "C", "C", "C", "C", "C", "C", "C", "C", "C", "C", "C", "C", "C", "C", "C", "C", "C", "C", "C", "C", "C", "C", "C", "C", "C", "C", "C", "C", "C", "C", "C", "C", "C", "C", "C", "C", "C", "C", "C", "C", "C", "C", "C", "C", "C", "C", "C", "C", "C", "C", "C", "C", "C", "C", "C", "C", "C", "C", "C", "C", "C", "C", "C", "C", "C", "C", "C", "C", "C", "C", "C", "C", "C", "C", "C", "C", "C", "C", "C", "C", "C", "C", "C", "C", "C", "C", "C", "C", "C", "C", "C", "C", "C", "C", "C", "C", "C", "C", "C", "C", "C", "C", "C", "C", "C", "C", "C", "C", "C", "C", "C", "C", "C", "C", "C", "C", "C", "C", "C", "C", "C", "C", "C", "C", "C", "C", "C", "C", "C", "C", "C", "C", "C", "C", "C", "C", "C", "H", "H", "H", "H", "H", "H", "H", "H", "H", "H", "H", "H", "Ni", "Ni", "Ni", "Nb", "Nb", "Nb", "Ni", "Ni", "Ni", "Ni", "Ni", "Ni", "Nb", "Nb", "Nb", "Ni", "Ni", "Ni", "Ni", "Ni", "Ni", "Ni", "Ni", "Ni", "Ni", "Ni", "Ni", "Nb", "Nb", "Nb", "Ni", "Ni", "Ni", "Ni", "Ni", "Ni", "Ni", "Ni", "Ni", "Nb", "Nb", "Nb", "Ni", "Ni", "Ni", "Ni", "Ni", "Ni", "Ni", "Ni", "Ni", "Nb", "Nb", "Nb", "Ni", "Ni", "Ni", "Ni", "Ni", "Ni"], "cartesian_positions_angstrom": [[0.556, 3.812, -12.864], [-6.154, 8.567, -12.858], [-2.798, 6.192, -12.861], [-1.984, 3.784, -12.853], [-5.339, 6.162, -12.845], [-8.697, 8.53, -12.843], [-0.728, 5.556, -11.562], [-7.443, 10.303, -11.554], [-4.081, 7.935, -11.548], [-0.763, 1.946, -11.543], [-4.114, 4.328, -11.541], [-7.472, 6.701, -11.534], [-2.868, 6.081, -10.387], [0.471, 3.698, -10.386], [-6.236, 8.457, -10.377], [-5.378, 6.1, -10.329], [-2.033, 3.717, -10.333], [-8.744, 8.462, -10.318], [-8.808, 8.33, -7.824], [-2.502, 3.244, -7.826], [-1.244, 1.214, -7.822], [-7.542, 6.798, -7.825], [-5.033, 6.795, -7.823], [-7.542, 10.371, -7.82], [0.003, 3.253, -7.821], [-1.258, 4.768, -7.817], [-2.509, 6.822, -7.815], [-6.28, 4.773, -7.821], [-6.29, 8.312, -7.818], [-3.771, 4.758, -7.81], [-2.511, 2.655, -6.897], [-7.544, 6.212, -6.898], [-1.248, 5.36, -6.891], [-7.546, 9.778, -6.897], [1.266, 1.802, -6.895], [-1.254, 1.803, -6.893], [-6.287, 8.924, -6.888], [-2.508, 6.208, -6.89], [-6.287, 5.357, -6.894], [-5.03, 6.212, -6.891], [0.006, 2.65, -6.891], [-3.771, 5.358, -6.89], [-1.254, 4.446, -5.664], [-2.511, 3.564, -5.664], [-5.03, 3.566, -5.663], [-6.289, 8.003, -5.662], [-8.808, 8.008, -5.666], [1.263, 4.448, -5.665], [-10.066, 7.127, -5.663], [-7.55, 7.126, -5.667], [0.005, 3.568, -5.666], [-3.77, 4.444, -5.66], [-5.03, 7.126, -5.661], [-3.77, 8.006, -5.664], [-1.254, 5.34, -4.405], [1.262, 1.78, -4.405], [-2.514, 2.67, -4.404], [-6.291, 8.903, -4.406], [-1.254, 1.783, -4.404], [-7.551, 9.792, -4.404], [-2.513, 6.23, -4.404], [-7.548, 6.231, -4.406], [-3.772, 5.342, -4.403], [0.005, 2.672, -4.408], [-6.29, 5.34, -4.405], [-5.032, 6.229, -4.403], [-7.553, 7.121, -3.147], [-6.294, 8.011, -3.147], [-2.518, 7.121, -3.147], [-3.777, 4.451, -3.147], [-5.036, 7.121, -3.147], [-3.777, 8.011, -3.147], [-2.518, 3.561, -3.147], [-1.259, 4.451, -3.147], [-7.553, 10.682, -3.147], [-8.812, 8.011, -3.147], [0.0, 3.561, -3.147], [-1.259, 0.89, -3.147], [-6.294, 8.902, -1.888], [-7.553, 6.231, -1.888], [-3.777, 5.341, -1.888], [-2.518, 6.231, -1.888], [-6.294, 5.341, -1.888], [-5.036, 6.231, -1.888], [-1.259, 5.341, -1.888], [-2.518, 2.67, -1.888], [-8.812, 8.902, -1.888], [-7.553, 9.792, -1.888], [-1.259, 1.78, -1.888], [0.0, 2.67, -1.888], [-7.553, 7.121, -0.629], [-6.294, 8.011, -0.629], [-2.518, 7.121, -0.629], [-3.777, 4.451, -0.629], [-5.036, 7.121, -0.629], [-3.777, 8.011, -0.629], [-2.518, 3.561, -0.629], [-1.259, 4.451, -0.629], [-7.553, 10.682, -0.629], [-8.812, 8.011, -0.629], [0.0, 3.561, -0.629], [1.259, 4.451, -0.629], [-6.294, 8.902, 0.629], [-7.553, 6.231, 0.629], [-3.777, 5.341, 0.629], [-2.518, 6.231, 0.629], [-6.294, 5.341, 0.629], [-5.036, 6.231, 0.629], [-1.259, 5.341, 0.629], [-2.518, 2.67, 0.629], [-8.812, 8.902, 0.629], [-7.553, 9.792, 0.629], [-1.259, 1.78, 0.629], [0.0, 2.67, 0.629], [-7.553, 7.121, 1.888], [-6.294, 8.011, 1.888], [-2.518, 7.121, 1.888], [-3.777, 4.451, 1.888], [-5.036, 7.121, 1.888], [-3.777, 8.011, 1.888], [-2.518, 3.561, 1.888], [-1.259, 4.451, 1.888], [-7.553, 10.682, 1.888], [-8.812, 8.011, 1.888], [0.0, 3.561, 1.888], [1.259, 4.451, 1.888], [-6.294, 8.902, 3.147], [-7.553, 6.231, 3.147], [-3.777, 5.341, 3.147], [-2.518, 6.231, 3.147], [-6.294, 5.341, 3.147], [-5.036, 6.231, 3.147], [-1.259, 5.341, 3.147], [-2.518, 2.67, 3.147], [-8.812, 8.902, 3.147], [-7.553, 9.792, 3.147], [-1.259, 1.78, 3.147], [0.0, 2.67, 3.147], [-1.258, 4.45, 4.404], [-6.295, 8.011, 4.406], [-8.811, 8.009, 4.402], [-3.779, 4.452, 4.404], [1.259, 4.451, 4.405], [0.001, 3.562, 4.405], [-5.035, 3.561, 4.405], [-7.552, 7.121, 4.404], [-10.071, 7.124, 4.404], [-2.52, 3.565, 4.403], [-3.775, 8.012, 4.404], [-5.035, 7.124, 4.405], [1.261, 1.776, 5.662], [0.002, 2.669, 5.662], [-7.552, 6.232, 5.665], [-1.259, 5.341, 5.663], [-3.777, 5.338, 5.662], [-1.26, 1.782, 5.662], [-6.292, 5.338, 5.667], [-2.52, 6.231, 5.664], [-6.294, 8.903, 5.663], [-2.518, 2.674, 5.663], [-5.034, 6.232, 5.664], [-7.553, 9.793, 5.663], [-8.811, 8.009, 6.923], [0.002, 3.56, 6.922], [-2.518, 3.562, 6.925], [-7.55, 7.122, 6.925], [-1.258, 4.45, 6.922], [-3.778, 4.452, 6.924], [1.259, 4.456, 6.924], [-10.072, 7.124, 6.922], [-5.037, 7.122, 6.925], [-2.517, 7.12, 6.923], [-6.293, 4.449, 6.929], [-6.294, 8.015, 6.923], [1.262, 1.784, 8.18], [0.004, 2.667, 8.183], [-2.52, 2.666, 8.183], [-1.259, 1.789, 8.184], [-3.778, 5.35, 8.18], [-1.258, 5.343, 8.182], [-2.516, 6.224, 8.181], [-7.553, 9.788, 8.18], [-6.291, 8.91, 8.184], [-6.295, 5.346, 8.187], [-7.55, 6.232, 8.187], [-5.037, 6.229, 8.185], [-3.775, 7.982, 9.407], [1.263, 4.436, 9.41], [-2.517, 3.591, 9.401], [-5.03, 3.579, 9.406], [0.009, 3.58, 9.412], [-1.252, 4.424, 9.405], [-6.293, 8.002, 9.416], [-8.81, 7.994, 9.408], [0.001, 0.024, 9.404], [-5.042, 7.142, 9.414], [-7.55, 7.146, 9.413], [-3.776, 4.435, 9.406], [-1.254, 1.472, 10.33], [-8.8, 8.598, 10.327], [-6.297, 5.038, 10.333], [-2.51, 2.991, 10.335], [-1.266, 5.009, 10.334], [-2.524, 6.547, 10.334], [0.013, 2.993, 10.341], [-7.56, 10.096, 10.329], [-5.029, 6.554, 10.339], [-3.772, 5.03, 10.327], [-7.561, 6.556, 10.338], [-6.289, 8.591, 10.347], [-6.308, 8.472, 12.818], [-2.94, 6.11, 12.835], [0.403, 3.71, 12.837], [-6.313, 4.906, 12.879], [-2.95, 2.521, 12.891], [-9.674, 7.266, 12.892], [-5.034, 6.709, 14.041], [-1.679, 4.331, 14.049], [-8.393, 9.073, 14.049], [-4.164, 4.379, 14.054], [-0.81, 1.995, 14.061], [-7.521, 6.749, 14.058], [-6.257, 8.536, 15.346], [0.454, 3.786, 15.352], [-2.901, 6.166, 15.35], [-6.232, 5.011, 15.362], [-2.878, 2.634, 15.366], [-9.592, 7.379, 15.367], [-0.814, 1.988, 16.672], [-4.17, 4.366, 16.669], [-7.526, 6.738, 16.669], [-8.388, 9.079, 16.703], [-1.675, 4.334, 16.702], [-5.031, 6.709, 16.702], [0.39, 3.692, 17.986], [-2.967, 6.067, 17.985], [-6.323, 8.44, 17.985], [-9.658, 7.284, 18.002], [-2.945, 2.538, 17.999], [-6.301, 4.913, 17.999], [-8.386, 9.083, 19.281], [-1.672, 4.337, 19.28], [-5.029, 6.711, 19.28], [-0.811, 1.991, 19.309], [-4.168, 4.366, 19.309], [-7.524, 6.739, 19.309], [-9.586, 7.385, 20.599], [-2.872, 2.639, 20.599], [-6.229, 5.013, 20.6], [0.458, 3.789, 20.6], [-2.899, 6.164, 20.6], [-6.255, 8.537, 20.601], [-0.811, 1.991, 21.89], [-4.167, 4.366, 21.891], [-7.524, 6.738, 21.891], [-8.385, 9.082, 21.92], [-1.671, 4.336, 21.919], [-5.027, 6.71, 21.921], [0.391, 3.692, 23.21], [-2.965, 6.067, 23.212], [-6.322, 8.438, 23.213], [-9.657, 7.283, 23.201], [-2.944, 2.538, 23.2], [-6.299, 4.912, 23.203], [-8.387, 9.078, 24.497], [-1.674, 4.334, 24.497], [-5.03, 6.707, 24.499], [-0.811, 1.989, 24.526], [-4.167, 4.365, 24.532], [-7.525, 6.736, 24.531]]}, "structure_relaxed_in_r2scan": {"lattice_angstrom": [[2.518, 3.561, 0.0], [-10.071, 7.121, 0.0], [2.441, 0.001, 38.693]], "species": ["Ni", "Ni", "Ni", "Nb", "Nb", "Nb", "Ni", "Ni", "Ni", "Ni", "Ni", "Ni", "Nb", "Nb", "Nb", "Ni", "Ni", "Ni", "H", "H", "H", "H", "H", "H", "H", "H", "H", "H", "H", "H", "C", "C", "C", "C", "C", "C", "C", "C", "C", "C", "C", "C", "C", "C", "C", "C", "C", "C", "C", "C", "C", "C", "C", "C", "C", "C", "C", "C", "C", "C", "C", "C", "C", "C", "C", "C", "C", "C", "C", "C", "C", "C", "C", "C", "C", "C", "C", "C", "C", "C", "C", "C", "C", "C", "C", "C", "C", "C", "C", "C", "C", "C", "C", "C", "C", "C", "C", "C", "C", "C", "C", "C", "C", "C", "C", "C", "C", "C", "C", "C", "C", "C", "C", "C", "C", "C", "C", "C", "C", "C", "C", "C", "C", "C", "C", "C", "C", "C", "C", "C", "C", "C", "C", "C", "C", "C", "C", "C", "C", "C", "C", "C", "C", "C", "C", "C", "C", "C", "C", "C", "C", "C", "C", "C", "C", "C", "C", "C", "C", "C", "C", "C", "C", "C", "C", "C", "C", "C", "C", "C", "C", "C", "C", "C", "C", "C", "C", "C", "C", "C", "C", "C", "C", "C", "C", "C", "C", "C", "C", "C", "C", "C", "C", "C", "C", "C", "C", "C", "H", "H", "H", "H", "H", "H", "H", "H", "H", "H", "H", "H", "Ni", "Ni", "Ni", "Nb", "Nb", "Nb", "Ni", "Ni", "Ni", "Ni", "Ni", "Ni", "Nb", "Nb", "Nb", "Ni", "Ni", "Ni", "Ni", "Ni", "Ni", "Ni", "Ni", "Ni", "Ni", "Ni", "Ni", "Nb", "Nb", "Nb", "Ni", "Ni", "Ni", "Ni", "Ni", "Ni", "Ni", "Ni", "Ni", "Nb", "Nb", "Nb", "Ni", "Ni", "Ni", "Ni", "Ni", "Ni", "Ni", "Ni", "Ni", "Nb", "Nb", "Nb", "Ni", "Ni", "Ni", "Ni", "Ni", "Ni"], "cartesian_positions_angstrom": [[0.56, 3.822, -12.883], [-6.151, 8.573, -12.88], [-2.794, 6.198, -12.88], [-1.98, 3.791, -12.851], [-5.333, 6.168, -12.847], [-8.692, 8.539, -12.85], [-0.723, 5.565, -11.582], [-7.437, 10.314, -11.578], [-4.077, 7.945, -11.573], [-0.765, 1.946, -11.582], [-4.12, 4.323, -11.578], [-7.475, 6.7, -11.58], [-2.887, 6.055, -10.416], [0.46, 3.681, -10.42], [-6.25, 8.44, -10.415], [-5.381, 6.104, -10.317], [-2.037, 3.71, -10.313], [-8.746, 8.462, -10.314], [-8.808, 8.336, -7.821], [-2.523, 3.246, -7.835], [-1.252, 1.218, -7.825], [-7.541, 6.795, -7.82], [-5.026, 6.796, -7.829], [-7.553, 10.358, -7.813], [-0.023, 3.246, -7.82], [-1.264, 4.769, -7.826], [-2.51, 6.822, -7.822], [-6.288, 4.768, -7.823], [-6.29, 8.316, -7.814], [-3.774, 4.763, -7.826], [-2.523, 2.656, -6.908], [-7.542, 6.212, -6.895], [-1.258, 5.356, -6.901], [-7.554, 9.774, -6.889], [1.257, 1.802, -6.891], [-1.264, 1.803, -6.898], [-6.289, 8.926, -6.892], [-2.514, 6.213, -6.903], [-6.285, 5.353, -6.898], [-5.028, 6.213, -6.898], [-0.004, 2.65, -6.893], [-3.771, 5.354, -6.902], [-1.259, 4.449, -5.668], [-2.516, 3.561, -5.675], [-5.034, 3.563, -5.671], [-6.294, 8.005, -5.669], [-8.81, 8.01, -5.666], [1.26, 4.451, -5.67], [-10.069, 7.128, -5.664], [-7.554, 7.123, -5.664], [0.001, 3.568, -5.671], [-3.774, 4.445, -5.672], [-5.033, 7.124, -5.67], [-3.775, 8.006, -5.668], [-1.258, 5.34, -4.406], [1.259, 1.783, -4.403], [-2.517, 2.673, -4.406], [-6.293, 8.9, -4.406], [-1.257, 1.781, -4.406], [-7.55, 9.793, -4.406], [-2.519, 6.23, -4.407], [-7.55, 6.229, -4.404], [-3.777, 5.336, -4.409], [0.0, 2.674, -4.408], [-6.29, 5.338, -4.406], [-5.033, 6.233, -4.405], [-7.553, 7.121, -3.147], [-6.294, 8.011, -3.147], [-2.518, 7.121, -3.147], [-3.777, 4.451, -3.147], [-5.036, 7.121, -3.147], [-3.777, 8.011, -3.147], [-2.518, 3.561, -3.147], [-1.259, 4.451, -3.147], [-7.553, 10.682, -3.147], [-8.812, 8.011, -3.147], [0.0, 3.561, -3.147], [-1.259, 0.89, -3.147], [-6.294, 8.902, -1.888], [-7.553, 6.231, -1.888], [-3.777, 5.341, -1.888], [-2.518, 6.231, -1.888], [-6.294, 5.341, -1.888], [-5.036, 6.231, -1.888], [-1.259, 5.341, -1.888], [-2.518, 2.67, -1.888], [-8.812, 8.902, -1.888], [-7.553, 9.792, -1.888], [-1.259, 1.78, -1.888], [0.0, 2.67, -1.888], [-7.553, 7.121, -0.629], [-6.294, 8.011, -0.629], [-2.518, 7.121, -0.629], [-3.777, 4.451, -0.629], [-5.036, 7.121, -0.629], [-3.777, 8.011, -0.629], [-2.518, 3.561, -0.629], [-1.259, 4.451, -0.629], [-7.553, 10.682, -0.629], [-8.812, 8.011, -0.629], [0.0, 3.561, -0.629], [1.259, 4.451, -0.629], [-6.294, 8.902, 0.629], [-7.553, 6.231, 0.629], [-3.777, 5.341, 0.629], [-2.518, 6.231, 0.629], [-6.294, 5.341, 0.629], [-5.036, 6.231, 0.629], [-1.259, 5.341, 0.629], [-2.518, 2.67, 0.629], [-8.812, 8.902, 0.629], [-7.553, 9.792, 0.629], [-1.259, 1.78, 0.629], [0.0, 2.67, 0.629], [-7.553, 7.121, 1.888], [-6.294, 8.011, 1.888], [-2.518, 7.121, 1.888], [-3.777, 4.451, 1.888], [-5.036, 7.121, 1.888], [-3.777, 8.011, 1.888], [-2.518, 3.561, 1.888], [-1.259, 4.451, 1.888], [-7.553, 10.682, 1.888], [-8.812, 8.011, 1.888], [0.0, 3.561, 1.888], [1.259, 4.451, 1.888], [-6.294, 8.902, 3.147], [-7.553, 6.231, 3.147], [-3.777, 5.341, 3.147], [-2.518, 6.231, 3.147], [-6.294, 5.341, 3.147], [-5.036, 6.231, 3.147], [-1.259, 5.341, 3.147], [-2.518, 2.67, 3.147], [-8.812, 8.902, 3.147], [-7.553, 9.792, 3.147], [-1.259, 1.78, 3.147], [0.0, 2.67, 3.147], [-1.259, 4.451, 4.402], [-6.293, 8.011, 4.404], [-8.814, 8.011, 4.404], [-3.778, 4.451, 4.407], [1.261, 4.452, 4.406], [0.001, 3.565, 4.403], [-5.038, 3.562, 4.404], [-7.554, 7.124, 4.405], [-10.071, 7.122, 4.405], [-2.517, 3.564, 4.402], [-3.779, 8.012, 4.404], [-5.035, 7.122, 4.404], [1.256, 1.784, 5.66], [-0.004, 2.673, 5.658], [-7.554, 6.229, 5.661], [-1.257, 5.344, 5.658], [-3.776, 5.346, 5.661], [-1.259, 1.782, 5.661], [-6.293, 5.344, 5.66], [-2.516, 6.233, 5.662], [-6.294, 8.9, 5.661], [-2.516, 2.671, 5.658], [-5.035, 6.233, 5.66], [-7.551, 9.79, 5.661], [-8.811, 8.01, 6.916], [0.0, 3.561, 6.914], [-2.517, 3.56, 6.917], [-7.55, 7.122, 6.916], [-1.258, 4.451, 6.913], [-3.774, 4.453, 6.917], [1.259, 4.449, 6.913], [-10.071, 7.12, 6.92], [-5.03, 7.122, 6.917], [-2.516, 7.124, 6.918], [-6.291, 4.454, 6.917], [-6.291, 8.01, 6.917], [1.26, 1.784, 8.177], [0.0, 2.667, 8.174], [-2.514, 2.666, 8.181], [-1.257, 1.78, 8.174], [-3.775, 5.344, 8.179], [-1.258, 5.346, 8.174], [-2.517, 6.229, 8.176], [-7.55, 9.785, 8.182], [-6.29, 8.903, 8.18], [-6.291, 5.35, 8.179], [-7.55, 6.23, 8.178], [-5.031, 6.23, 8.178], [-3.772, 7.988, 9.402], [1.262, 4.43, 9.4], [-2.516, 3.584, 9.405], [-5.03, 3.578, 9.403], [0.003, 3.577, 9.405], [-1.254, 4.429, 9.399], [-6.295, 7.99, 9.409], [-8.809, 7.995, 9.409], [0.004, 0.021, 9.408], [-5.034, 7.14, 9.408], [-7.553, 7.137, 9.41], [-3.775, 4.433, 9.409], [-1.255, 1.455, 10.324], [-8.808, 8.592, 10.328], [-6.293, 5.037, 10.324], [-2.51, 2.989, 10.332], [-1.26, 5.013, 10.328], [-2.505, 6.559, 10.337], [0.003, 3.0, 10.338], [-7.554, 10.093, 10.327], [-5.024, 6.557, 10.334], [-3.771, 5.013, 10.337], [-7.554, 6.552, 10.334], [-6.294, 8.571, 10.345], [-6.3, 8.471, 12.805], [-2.947, 6.093, 12.812], [0.405, 3.717, 12.819], [-6.326, 4.878, 12.913], [-2.97, 2.499, 12.919], [-9.686, 7.244, 12.911], [-5.036, 6.701, 14.074], [-1.682, 4.325, 14.081], [-8.394, 9.069, 14.074], [-4.157, 4.384, 14.076], [-0.801, 2.007, 14.076], [-7.512, 6.758, 14.071], [-6.252, 8.542, 15.342], [0.461, 3.792, 15.347], [-2.895, 6.169, 15.347], [-6.229, 5.015, 15.377], [-2.873, 2.638, 15.38], [-9.588, 7.385, 15.376], [-0.811, 1.993, 16.685], [-4.167, 4.369, 16.686], [-7.525, 6.742, 16.682], [-8.386, 9.083, 16.707], [-1.673, 4.336, 16.71], [-5.029, 6.712, 16.707], [0.388, 3.688, 17.99], [-2.969, 6.064, 17.99], [-6.326, 8.436, 17.989], [-9.657, 7.285, 17.997], [-2.943, 2.538, 18.0], [-6.3, 4.914, 17.998], [-8.385, 9.084, 19.287], [-1.671, 4.337, 19.288], [-5.027, 6.712, 19.287], [-0.816, 1.986, 19.302], [-4.172, 4.361, 19.303], [-7.529, 6.734, 19.302], [-9.586, 7.385, 20.594], [-2.872, 2.638, 20.595], [-6.229, 5.013, 20.595], [0.458, 3.788, 20.594], [-2.898, 6.163, 20.595], [-6.255, 8.536, 20.594], [-0.815, 1.986, 21.886], [-4.172, 4.36, 21.887], [-7.529, 6.733, 21.886], [-8.385, 9.084, 21.9], [-1.67, 4.337, 21.902], [-5.027, 6.712, 21.902], [0.388, 3.688, 23.199], [-2.968, 6.063, 23.2], [-6.325, 8.435, 23.199], [-9.657, 7.284, 23.189], [-2.942, 2.538, 23.192], [-6.298, 4.913, 23.192], [-8.386, 9.082, 24.479], [-1.672, 4.337, 24.482], [-5.027, 6.71, 24.482], [-0.81, 1.992, 24.503], [-4.166, 4.368, 24.507], [-7.524, 6.74, 24.505]]}}], "notes_on_the_results": {"notes": ["the search could add or remove atoms at the chemical potentials given, as if from a reservoir, and the interface energy includes what that gained; had the two crystals been their only source, with pure elements left over, the same cells would give 1.83 J/m², or less if those elements reacted in turn"]}, "run_times": ["structure search with the learned potential PET-MAD, 2 runs (136 to 270 atoms): 840 to 2,252 s each on 16 vCPUs (AMD EPYC).", "r²SCAN relaxation in our DFT code (270 atoms): 1,086 s on 16 vCPUs (AMD EPYC).", "r²SCAN single point in our DFT code (270 atoms): 1,474 s on 16 vCPUs (AMD EPYC)."]}